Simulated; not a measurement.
{"formula": "TiCuAl", "space_group": "Amm2", "property": "magnetic ground state among collinear orders", "method": {"name": "r²SCAN", "program": "dft", "known_error": "On metals with no moment on V to Ni or in an f shell in our tests, it told rightly whether a magnet has a net moment or is an antiferromagnet in 4 of 7, gave moments to 7 of 18 that have no magnetic order, and made weak magnets' moments several times too large. Its competing phases and elements may have used any of our builds. Put on one zero, their energies agreed within 0.13 meV per atom in nine of ten, but about one magnetic run in fifty ended in another state."}, "notes": ["The moments are spins alone, and a site's is that within a sphere whose radius is about 0.4 of its atom's shortest bond.", "A label such as Ti1 counts that element's sites, in the structure's order.", "The polarisation is averaged over about 0.1 eV.", "r²SCAN can give a metal moments that are too large, or that the real one lacks, and can choose the wrong order."], "caution": "Some of these results are doubtful; see the notes after them.", "structure": {"cell": {"a": 8.067, "b": 5.054, "c": 8.534}, "sites": [["Ti", "4c", 0.1797, 0, 0], ["Ti", "4c", 0.3075, 0, 0.3271], ["Cu", "2a", 0, 0, 0.4932], ["Cu", "2b", 0.5, 0, 0.8259], ["Cu", "4d", 0, 0.2401, 0.2512], ["Al", "4c", 0.2373, 0, 0.6692], ["Al", "4e", 0.5, 0.2436, 0.0704]], "relaxed_in": "r²SCAN", "starting_structure": "a calculated one from the Materials Project"}, "values": {"magnetic_order": "ferromagnetic", "kind_of_order_is_decided_in_this_method": true, "net_moment_μB_per_formula_unit": 1.3, "magnetisation_T": 0.35, "site_moments_μB": {"Ti1": 1.06, "Ti2": 0.85, "Cu1": 0.08, "Cu2": 0.03, "Cu3": 0.07}, "spin_polarisation_at_fermi_level_percent": 16, "list_of_orders": [{"order": "parallel spins", "energy_meV_per_magnetic_atom": 0}, {"order": "spins opposed in none of the Ti1–Ti1 pairs at 2.90 Å, none of the Ti1–Ti2 pairs at 2.98 Å, none at 3.10 Å, all of the Ti2–Ti2 pairs at 3.11 Å and none of the Ti1–Ti2 pairs at 5.83 Å", "energy_meV_per_magnetic_atom": 21}, {"order": "spins opposed in all of the Ti1–Ti1 pairs at 2.90 Å, none of the Ti1–Ti2 pairs at 2.98 Å, none at 3.10 Å, none of the Ti2–Ti2 pairs at 3.11 Å and none of the Ti1–Ti2 pairs at 5.83 Å (0.2 to 1.1 μB on Ti)", "energy_meV_per_magnetic_atom": 28}]}, "ground_state": {"method": "r²SCAN", "program": "dft", "energy_above_hull_meV_per_atom": 35}, "notes_on_the_results": {"notes": ["By their coarse meshes of k-points, the list's energies can be several meV off.", "The crystal lies 35 meV per atom above another structure of this formula, one from our own calculations in space group Cmcm.", "This is the lowest state found from 26 collinear starts. The list's distances and energies, per Ti, are from rougher runs with fewer k-points, on the structure relaxed from parallel spins. With the two compared states relaxed and with the full k-points, the best other state lies 20 meV per Ti higher. The list leaves out further states, from +37 up."]}}